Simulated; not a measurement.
{"formula": "CoPt2Te6", "space_group": "C2/m", "property": "relaxed structure and formation energy", "method": {"name": "r²SCAN+rVV10", "program": "dft", "known_error": "On layered crystals in our tests, it missed measured formation enthalpies by 0.08 eV per atom and volumes by 1.9% on average. Its competing phases and elements may have used any of our builds. Put on one zero, their energies agreed within 0.13 meV per atom in nine of ten, but about one magnetic run in fifty ended in another state."}, "notes": ["The values with spin–orbit coupling rest on a further run, with no atom moved. All the others leave it out.", "The hull is built from a list of measured and predicted phases of these elements, in the same method. Most of those were relaxed by a learned potential and then loosely by DFT, which in a few left the potential's cell as it was.", "In our tests the cohesive energies of 22 transition metals missed by 0.4 eV per atom on average, and a compound carries its elements' errors in proportion.", "The states at the Fermi level are averaged over about 0.1 eV.", "A label such as Te1 counts that element's sites, in the structure's order.", "The formation energy is relative to ferromagnetic fcc Co (lower in r²SCAN+rVV10 than its usual form), fcc Pt and trigonal Te."], "values": {"formation_energy_eV_per_atom": -0.313, "energy_above_hull_meV_per_atom": 44, "cohesive_energy_eV_per_atom": 3.9, "band_gap_eV": 0.0, "states_at_fermi_level_per_eV_per_atom": 0.33, "unenhanced_sommerfeld_coefficient_mJ_per_K2_per_mol_of_atoms": 0.77, "density_g_per_cm3": 8.6, "volume_Å3_per_atom": 26.05, "magnetic_order": "none", "formation_energy_with_spin_orbit_eV_per_atom": -0.305, "band_gap_with_spin_orbit_eV": 0.0, "states_at_fermi_level_with_spin_orbit_per_eV_per_atom": 0.22, "dimensions_of_bonding": 2, "is_polar": false, "nearest_neighbours_Å": {"Co–Te": 2.54, "Pt–Te": 2.67}, "neighbours": {"Co": "6 Te (2 at 2.54 and 4 at 2.57 Å) [CoTe₆ octahedron, angles 81 to 99°]", "Pt": "6 Te (4 at 2.67, 1 at 2.68 and 1 at 2.69 Å) [PtTe₆ octahedron, angles 82 to 97°]", "Te1": "1 Co at 2.54 Å and 2 Pt at 2.67 Å", "Te2": "3 Pt (2 at 2.67 and 1 at 2.69 Å)", "Te3": "2 Co at 2.57 Å and 1 Pt at 2.68 Å"}, "shortest_distances_of_other_pairs_Å": {"Co–Pt": 3.87, "Co–Co": 3.91, "Pt–Pt": 3.91}, "lowest_mixture_of_other_formulas": [{"formula": "CoPt3Te8", "space_group": "C2/m", "share_of_atoms": 0.889, "formation_energy_eV_per_atom": -0.374, "structure_is_by_analogy": true}, {"formula": "CoTe2", "space_group": "Pnnm", "share_of_atoms": 0.111, "formation_energy_eV_per_atom": -0.192, "structure_is_from": "the Materials Project"}], "energy_above_that_mixture_meV_per_atom": 41}, "structure": {"cell": {"a": 12.038, "b": 3.913, "c": 10.829, "beta": 113.19}, "sites": [["Co", "2a", 0, 0, 0], ["Pt", "4i", 0.3362, 0, 0.6698], ["Te", "4i", -0.0007, 0, 0.7651], ["Te", "4i", 0.3279, 0, 0.4178], ["Te", "4i", 0.3499, 0, 0.9228]], "relaxed_in": "r²SCAN+rVV10", "before_relaxation": {"source": "a calculated one from the Alexandria database", "space_group": "C2/m", "cell": {"a": 11.998, "b": 4.019, "c": 11.697, "beta": 118.36}, "sites": [["Co", "2a", 0, 0, 0], ["Pt", "4i", 0.337, 0, 0.6704], ["Te", "4i", 0.0055, 0, 0.7851], ["Te", "4i", 0.3322, 0, 0.4367], ["Te", "4i", 0.3463, 0, 0.9053]]}}, "notes_on_the_results": {"notes": ["DFT reaches this structure both by itself and after a learned potential has taken the relaxation's first steps. No distortion of lower symmetry was looked for, except any that an order of spins or orbitals brings, so the crystal may be unstable against one.", "Through its 6 Te, Co shares edges with 2 Co and 4 Pt. Through its 6 Te, Pt shares edges with 2 Co and 4 Pt.", "The strongest bonds, judged by their lengths, form layers, and the shortest contact between those is Te–Te at 3.81 Å.", "The crystal lies 44 meV per atom above another structure of this formula, one built by analogy with a form of PdPt₂Te₆, in space group P-31m. That structure has a formation energy of −0.358 eV per atom and 24.3 Å³ per atom, and is listed with 9 atoms in its primitive cell. On its own mesh of k-points, that structure's gap is zero in r²SCAN+rVV10.", "No lower state came from starting with parallel or opposed spins."]}, "run_times": {"relaxation_and_ground_state": ["The learned potential PET-OMat, first guess at the structure, which DFT may not use (9 atoms): 10 s on 4 vCPUs (AMD EPYC).", "r²SCAN+rVV10 single point, 5 runs (9 atoms): from 15 s (150 k-points, light settings) to 23 s (40 k-points, spin-polarised) on 4 vCPUs (Intel Xeon), summing to 90 s.", "r²SCAN+rVV10 single point, 12 runs (spin-polarised, light settings): from 10 s (9 atoms, 162 k-points) to 37 s (18 atoms, 72 k-points) on 16 vCPUs, summing to 3.8 min.", "r²SCAN+rVV10 relaxation, 4 runs (9 atoms): from 7 s (100 k-points, 2 steps) to 27 s (432 k-points, 5 steps) on 16 vCPUs, summing to 74 s.", "r²SCAN+rVV10 single point with band energies (9 atoms, 200 k-points, bands at 282 k-points): 18 s on 16 vCPUs (AMD EPYC).", "r²SCAN+rVV10 single point with density of states (9 atoms, 108 k-points, 864-point k-mesh for the density of states): 15 s on 16 vCPUs (Intel Xeon).", "r²SCAN+rVV10+SOC single point with density of states (9 atoms, 108 k-points, 864-point k-mesh for the density of states): 62 s on 16 vCPUs (Intel Xeon).", "Together these used 1.9 vCPU-hours."]}}